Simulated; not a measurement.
{"property": "capture of carriers at a defect's level", "host": "α-quartz SiO₂", "formula": "SiO2", "space_group": "P3_221", "defect": "C on a site of O next to P on a site of Si", "symbol": "C_O–P_Si", "level": "(0/-1)", "series": ["Capture at the levels of C_O–P_Si in α-quartz SiO₂", "Capture at the (0/-1) level of C_O in α-quartz SiO₂, alone and with a neighbouring defect", "Capture at the (0/-1) level of P_Si in α-quartz SiO₂, alone and with a neighbouring defect"], "method": "Every value is calculated by DFT, and not measured, in our plane-wave PAW DFT code. Each is under its method's name: the screened hybrid HSE06; DD-r²SCAN, which is r²SCAN with a share of 1/ε∞ = 0.417 of unscreened exact exchange; the middle-range hybrid HISS; or plain r²SCAN, whose gap is too narrow. The cell has 144 sites, on r²SCAN's lattice, with one mean-value k-point and smooth cutoffs centred on 510 eV (HSE06 and HISS) and 540 eV (DD-r²SCAN and r²SCAN). Each charge's start came from a search of many sites, shapes and spins in r²SCAN and HSE06, on an earlier build. HSE06 relaxed those starts. To find two states that a downhill path joins, one charge's structure is then given the other charge and relaxed. Each method relaxed both states at those spins, and followed each along the line through the minima, with closed shells kept unpolarised. Lower electronic states were searched for at both minima's structures, and not at the other points. The points take a looser SCF tolerance than the default, which moved a test's energy by under 0.2 meV. Where the carrier leaves its orbital on the defect, the difference of the two curves is extended as a straight line. Levels have Kumagai and Oba's correction (Phys. Rev. B 89, 195205), and count from that method's own band edges. The ions beyond the cell are added, as a second vibration that a point charge displaces, to the relaxation energies, Huang–Rhys factors, light, barriers and cross-sections. Cross-sections follow Alkauskas, Yan and Van de Walle (Phys. Rev. B 90, 075202), on each method's anharmonic curves. All take HSE06's electron–phonon coupling with the bands within 26 meV of the edge, uncorrected for the cell's charge, and a point charge's Sommerfeld factor at HSE06's harmonic mean mass. That analysis is by our own code. There is no spin–orbit coupling, dispersion term, vibrational entropy or narrowing of the gap by vibrations.", "lab_check": {"result": "This kind missed most of the marks that were set before it was compared with measurements. Only its levels passed. The figures are HSE06's, mostly for Si, Ge and GaN, and no gate oxide or silicon nitride was checked.", "levels": "Passed in HSE06 and DD-r²SCAN, and missed in the other two. 55 of 57 were found, and missed by 0.13 eV on average (10% of the gap), and by up to 0.67. DD-r²SCAN's missed by 0.13, HISS's by 0.18 and r²SCAN's by 0.28. Differences within a host missed by 0.14 eV, which is 90% of their mean size, though those over 0.2 eV had the right sign in 93% of pairs. The only three in oxides (Ga₂O₃ and ZnO) were all about 0.4 eV too shallow (34 to 71% of their depth). HSE06's gaps of GaN and AlN are 8% too narrow, and the other hybrids' 5 to 16% too wide. Oxides' gaps may be further off.", "relaxation_energies": "Missed. 20 were too large by 0.17 eV on average (53% of the measured mean), as an offset and not a factor, and the other hybrids' were larger still. In GaN about 0.07 eV of that comes from how the measured ones are defined. Changes within a host were good to 28%, and those over 0.1 eV had the right sign in 96% of pairs. Ten phonon energies were 37% too low, largely as they leave out the ions beyond the cell.", "light": "Missed. All 16 energies were too low, by 0.45 eV on average (17%; DD-r²SCAN's missed by 12% and HISS's by 11%) and by up to 1.3 in ZnO, though changes over 0.2 eV within a host all had the right sign. Ten widths in GaN were within 11% on average, but their order was unreliable.", "cross_sections": "Missed badly. 30 of 44 got a value. The 16 that release under three times their relaxation energy were off by a median factor of 10, and by up to 10⁵. The other 14 were off by a median factor of about 6,000, and by up to 10¹⁰ or more, nearly all too low, as were all 7 at attractive centres.", "barriers": "Missed. The cross-sections' own had a value for only 11, which missed by 0.02 eV on average, or as much as their size. Of the 16 classical barriers on the curves, 8 were under 0.1 eV, and the rest were 0.12 to 2.3 eV. So a high barrier or a small cross-section here doesn't show that the real capture is slow."}, "known_error": "A random sample, of 69 levels of 25 defects, was repeated in HSE06 in a cell about twice as large, at one k-point. In gaps over 2 eV the levels moved by 0.3% of the gap on average, the relaxation energies by 1.5% of their mean and the barriers by 5% of theirs. In narrower gaps those were 1.3%, 7% and 27%, the last mostly in a few cases. Cross-sections typically moved under twofold, but at worst by over 10⁵ (in Ge). By the later, fuller set of those repeats, about one in nine distances between the minima, and one in seven Huang–Rhys factors, moved by 10% or more. Searching 26 crossings in all coordinates changed their barriers by about 20% of their mean, and lowered 5 by over 0.1 eV. In a small cell, VASP's HSE06 repeated 172 sums of the two relaxation energies to 0.3% of their mean in the wider gaps, and to 0.5% in the narrower. In one more it ended in another electronic state, and was 55% higher. A barrier that rests on an extended curve is rough. Searching 61 defects again, with three times the random moves, found a lower state at 7 of their 183 stable charges (4%).", "definitions": "Q is the mass-weighted distance along the straight line from the higher charge's minimum (x = 0) to the lower's (x = 1). A charge's relaxation energy is its energy at the other's structure above its own minimum. Its phonon energy is from the cell's curvature along Q about that minimum, and its Huang–Rhys factor counts the phonons in its relaxation. A barrier on the curves is the least classical energy at which the two states meet, with the carrier at its band's edge. Tunnelling or a crossing off the line can make a real activation energy far lower, and a repulsive centre's field adds to it. Marcus's is (released − λ)²/4λ, for the mean relaxation energy λ, where the two are within twofold. A capture is inverted if it releases more than the final charge's relaxation energy. Light's energies are vertical ones, between the level and that band's edge. They're given where they lie in the gap and both charges keep the carrier on the defect, and don't show that it glows. A width is at half height, for a Gaussian. It takes one vibration along the line for all those in the cell, and so is narrower than they would give wherever soft and stiff ones both take part. A cross-section is for direct capture by many phonons alone, into one final structure, and is the coefficient over √(3kT/m), with the density-of-states mass. It leaves out capture through excited or hydrogen-like states, other vibrations, Auger capture and light, so a real one can be far larger. The carrier is taken to be in its band, though many oxides trap holes by themselves. A host's atom between the sites, with an empty site beside it, has sometimes just swung aside by about 1 Å, with its bonds whole. A small v is a vacancy.", "notes_with_values_in_HSE06_unless_they_name_another_method": ["Some of these results are doubtful; see the notes after them."], "band_gap_eV": {"HSE06": 7.82, "DD-r²SCAN": 10.58, "HISS": 8.97, "r²SCAN": 6.61}, "level_above_valence_band_eV": {"HSE06": 5.06, "DD-r²SCAN": 6.99, "HISS": 5.92, "r²SCAN": 4.2}, "distance_between_the_minima_u½Å": {"HSE06": 1.88, "DD-r²SCAN": 1.83, "HISS": 1.86, "r²SCAN": 1.83}, "longest_move_of_an_atom_Å": {"HSE06": 0.18, "DD-r²SCAN": 0.17, "HISS": 0.17, "r²SCAN": 0.17}, "part_of_each_relaxation_energy_from_ions_beyond_the_cell_eV": 0.33, "states": [{"charge": 0, "net_spin_μB": 1, "structure_in_HSE06": "One C lies on a 2-fold site of O, with 1 P at 1.64 Å and 1 Si at 1.77 Å. One P lies on a 4-fold site of Si, with 3 O at 1.57 Å and 1 C at 1.64 Å. Those two atoms are 1.64 Å apart.", "relaxation_energy_eV": {"HSE06": 1.24, "DD-r²SCAN": 1.28, "HISS": 1.28, "r²SCAN": 1.21}, "phonon_energy_meV": {"HSE06": 46, "DD-r²SCAN": 48, "HISS": 47, "r²SCAN": 47}, "Huang_Rhys_factor": {"HSE06": 22.0, "DD-r²SCAN": 22.0, "HISS": 23.0, "r²SCAN": 22.0}}, {"charge": -1, "net_spin_μB": 0, "structure_in_HSE06": "One C lies 0.32 Å from a 2-fold site of O, with 1 P at 1.57 Å and 1 Si at 1.71 Å. One P lies on a 4-fold site of Si, with 1 C at 1.57 Å and 3 O at 1.62 to 1.63 Å. Those two atoms are 1.57 Å apart.", "relaxation_energy_eV": {"HSE06": 1.24, "DD-r²SCAN": 1.28, "HISS": 1.28, "r²SCAN": 1.22}, "phonon_energy_meV": {"HSE06": 47, "DD-r²SCAN": 49, "HISS": 49, "r²SCAN": 48}, "Huang_Rhys_factor": {"HSE06": 22.0, "DD-r²SCAN": 22.0, "HISS": 22.0, "r²SCAN": 21.0}}], "electron_capture": {"reaction": "C_O–P_Si(0) + e⁻ → C_O–P_Si(-1)", "centre": "neutral", "energy_released_eV": {"HSE06": 2.76, "DD-r²SCAN": 3.59, "HISS": 3.06, "r²SCAN": 2.41}, "Marcus's_barrier_eV": {"HSE06": 0.47, "DD-r²SCAN": 1.04, "HISS": 0.62, "r²SCAN": 0.29}, "emitted_light_eV": {"HSE06": 1.52, "DD-r²SCAN": 2.31, "HISS": 1.78, "r²SCAN": 1.19}, "its_width_at_0_K_eV": {"HSE06": 0.67, "DD-r²SCAN": 0.69, "HISS": 0.68, "r²SCAN": 0.67}, "absorbed_light_that_frees_the_carrier_eV": {"HSE06": 4.0, "DD-r²SCAN": 4.87, "HISS": 4.34, "r²SCAN": 3.62}, "doubts_on_the_cross_section": "With the coupling at C_O–P_Si(0) instead, HSE06 gives 1.4e-20 cm².", "direct_multiphonon_cross_section_at_300_K_cm²": {"HSE06": 2.9e-19, "DD-r²SCAN": 4.1e-23, "HISS": 2.4e-20, "r²SCAN": 5.8e-18}, "its_range_among_the_hybrids_in_decades": 3.8, "in_HSE06": {"coupling_eV_per_u½Å": 0.018, "coupling_taken_at": "C_O–P_Si(-1)", "Sommerfeld_factor_at_300_K": 1.0, "coefficient_at_300_K_cm³_per_s": 4.8e-12, "cross_section_cm²": {"150 K": 1.7e-19, "450 K": 7e-19}, "its_activation_energy_near_300_K_eV": 0.04}}, "hole_capture": {"reaction": "C_O–P_Si(-1) + h⁺ → C_O–P_Si(0)", "centre": "attractive", "energy_released_eV": {"HSE06": 5.06, "DD-r²SCAN": 6.99, "HISS": 5.92, "r²SCAN": 4.2}, "barrier_rests_on_an_extended_curve_in": "HSE06, DD-r²SCAN, HISS and r²SCAN", "barrier_on_the_curves_eV": {"HSE06": "over 2.5", "DD-r²SCAN": "over 2.5", "HISS": "over 2.5"}, "Marcus's_barrier_eV": {"HSE06": "over 2.5", "DD-r²SCAN": "over 2.5", "HISS": "over 2.5", "r²SCAN": 1.83}, "emitted_light_eV": {"HSE06": 3.82, "DD-r²SCAN": 5.71, "HISS": 4.64, "r²SCAN": 2.98}, "its_width_at_0_K_eV": {"HSE06": 0.68, "DD-r²SCAN": 0.7, "HISS": 0.69, "r²SCAN": 0.67}, "absorbed_light_that_frees_the_carrier_eV": {"HSE06": 6.3, "DD-r²SCAN": 8.27, "HISS": 7.2, "r²SCAN": 5.41}, "doubts_on_the_cross_section": "In HSE06 the capture releases over three times its relaxation energy, where one vibration gives far too little, and other routes usually take over. An attractive centre often captures much faster through its hydrogen-like states.", "direct_multiphonon_cross_section_at_300_K_cm²": {"HSE06": "under 1e-24", "DD-r²SCAN": "under 1e-24", "HISS": "under 1e-24", "r²SCAN": "under 1e-24"}, "in_HSE06": {"coupling_eV_per_u½Å": 0.013, "coupling_taken_at": "C_O–P_Si(0)", "Sommerfeld_factor_at_300_K": 63.0}}, "agreement_between_methods": {"the_level_lies": {"in the gap's upper half": "HSE06, DD-r²SCAN, HISS and r²SCAN"}, "the_lower_barrier_on_the_curves_is": {"the electron's": "HSE06, DD-r²SCAN, HISS and r²SCAN"}, "the_electron's_capture_is": {"inverted": "HSE06, DD-r²SCAN, HISS and r²SCAN"}, "the_hole's_capture_is": {"inverted": "HSE06, DD-r²SCAN, HISS and r²SCAN"}, "range_of_λ_among_the_hybrids_as_percent_of_its_mean": 3}, "atoms_in_HSE06": {"orbital_that_takes_the_carrier": "By Löwdin's projections at x = 0.5 and one k-point, which can make like atoms differ, it has 71% on C1 (mostly p) and 10% on P1 (mostly p), and 0% on the half of the atoms that is furthest from the defect.", "bonds_and_near_distances_that_change_most_Å_from_0_to_-1": ["C1–P1 1.639 → 1.569", "Si1–C1 1.769 → 1.707", "O1–P1 1.567 → 1.626", "O2–P1 1.571 → 1.621", "O3–P1 1.575 → 1.619", "Si1–O4 1.633 → 1.669"], "columns": "atom | place at x = 0, in Å from the defect's middle | move to x = 1, in Å | moments at x = 0 and 1, in μB | Bader charges likewise", "nearest_atoms": ["C1 | 0.50 -0.24 0.61 | -0.10 0.06 0.13 | 0.63 0.00 | -1.99 -2.54", "P1 | -0.50 0.24 -0.61 | 0.05 -0.01 0.09 | 0.14 0.00 | 3.64 3.49", "O1 | 0.32 0.82 -1.81 | -0.03 -0.02 -0.04 | 0.04 0.00 | -1.64 -1.65", "O2 | -1.48 1.35 -0.10 | 0.03 0.12 -0.12 | 0.03 0.00 | -1.63 -1.65", "O3 | -1.49 -0.75 -1.33 | 0.01 0.00 0.03 | 0.01 0.00 | -1.64 -1.64", "Si1 | 0.99 -1.82 1.22 | -0.05 0.09 -0.01 | 0.08 0.00 | 3.26 3.23", "O4 | -0.01 -2.35 2.39 | 0.04 -0.08 0.02 | 0.02 0.00 | -1.67 -1.68"]}, "curves_in_HSE06": {"columns": "x | Q in u½Å | the cell's energy in eV above its own minimum, of C_O–P_Si(0) | of C_O–P_Si(-1). Brackets mark a point that the curve leaves out, as one charge's electrons are changing their state there or before it, and a dash one that wasn't obtained.", "points": ["-1.75 | -3.30 | 2.594 | 6.101", "-1.28 | -2.40 | 1.394 | 4.347", "-0.83 | -1.56 | 0.595 | 2.888", "-0.39 | -0.74 | 0.137 | 1.726", "0.00 | 0.00 | 0.000 | 0.906", "0.25 | 0.47 | 0.056 | 0.516", "0.50 | 0.94 | 0.225 | 0.232", "0.75 | 1.41 | 0.509 | 0.058", "1.00 | 1.88 | 0.908 | 0.000", "1.39 | 2.61 | 1.754 | 0.143", "1.79 | 3.38 | 2.926 | 0.601", "2.21 | 4.16 | (4.415) | 1.397", "2.66 | 5.00 | (6.286) | 2.593"]}, "host_crystal": {"primitive_cell_Å": ["4.9192 0.0000 0.0000", "-2.4596 4.2602 0.0000", "0.0000 0.0000 5.4160"], "supercell_matrix": [[-2, 1, 0], [-2, -3, 0], [2, 1, 2]], "nearest_image_Å": 13, "means_over_directions_in_r²SCAN": {"optical_permittivity": 2.4, "static_permittivity": 4.5, "mean_longitudinal_optical_phonon_meV": 124}, "masses_of_one_band_and_valley_in_HSE06": {"electron": {"density_of_states": 0.49, "harmonic_mean": 0.49}, "hole": {"density_of_states": 4.2, "harmonic_mean": 3.0}}}, "notes_on_the_results": {"notes_with_values_in_HSE06_unless_they_name_another_method": ["A level that involves a strongly relaxed state can depend on the cell. "]}, "run_times": ["HSE06 relaxation and search for lower electronic states in our DFT code, 3 runs (144 atoms): 20 to 22 s each on one H100.", "HSE06 in our DFT code: both charges' relaxations, the points of both curves, and the searches for lower electronic states (144 atoms): 134 s on one H100.", "HSE06 relaxation of the perfect supercell, and band edges in the primitive cell, in our DFT code (144 atoms): 15 s on one H200.", "HSE06 electron–phonon couplings with the band edges in our DFT code (144 atoms): 119 s on one H100.", "DD-r²SCAN in our DFT code: both charges' relaxations, the points of both curves, and the searches for lower electronic states (144 atoms): 201 s on one H100.", "DD-r²SCAN relaxation of the perfect supercell, and band edges in the primitive cell, in our DFT code (144 atoms): 14 s on one H200.", "HISS in our DFT code: both charges' relaxations, the points of both curves, and the searches for lower electronic states (144 atoms): 218 s on one H100.", "HISS relaxation of the perfect supercell, and band edges in the primitive cell, in our DFT code (144 atoms): 24 s on one H200.", "r²SCAN in our DFT code: both charges' relaxations, the points of both curves, and the searches for lower electronic states (144 atoms): 612 s on 32 vCPUs (AMD EPYC 9755).", "r²SCAN relaxation of the perfect supercell, and band edges in the primitive cell, in our DFT code (144 atoms): 10 s on 32 vCPUs (AMD EPYC)."]}